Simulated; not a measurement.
{"formula": "HgIn2S4", "space_group": "Fd-3m", "property": "an insulator's band gap by Slater's half-occupation idea, a semilocal stand-in for GW", "method": {"name": "the DFT-1/2 method, starting from the crystal as relaxed in r²SCAN", "program": "VASP 6.6.1; Quantum ESPRESSO 7.5 for the free atoms' tabulated potentials", "run_in": "PBEsol-1/2", "in_general": "Ferreira, Marques and Teles's method (2008) adds to PBEsol the change in an atom's potential on losing half an electron, cut off to give the widest gap. It is self-consistent, without spin–orbit coupling. Against Tran and Blaha's measured gaps (2017), ours average 0.3 eV too wide for 32 semiconductors (at worst 1.0), and too narrow for five wide-gap oxides (0.5), seven wide-gap halides (1.0), and copper(I) oxide and halides (0.9). Quantum ESPRESSO's atomic code gives that change in the potential, and VASP the levels. Our own scripts trim the change, add it to the PAW data, choose the shells and radii, and find the band edges.", "caveats": ["Its base functional and its rule for d shells were kept here partly because the alternatives overshot measured gaps further, and this crystal may have been among those compared."]}, "caution": "Some of these results are doubtful; see the notes after them.", "structure": {"origin_choice": 2, "cell": {"a": 10.943}, "sites": [["Hg", "8a", 0.125, 0.125, 0.125], ["In", "16d", 0.5, 0.5, 0.5], ["S", "32e", 0.2601, 0.2601, 0.2601]], "relaxed_in": "r²SCAN", "starting_structure": "a measured one from the Crystallography Open Database"}, "values": {"band_gap_in_PBEsol-1/2_in_eV": 1.71, "excess_of_the_least_direct_gap_over_the_band_gap_in_PBEsol-1/2_in_eV": 0.19}, "notes_on_the_results": {"notes": ["Band gap in PBEsol-1/2, by VASP, on the structure that r²SCAN gave: 1.71 eV, indirect, from a point near k = (0.5, 0.5, 0) to Γ. The least direct gap is 1.91 eV, at Γ. Here k is in the reciprocal axes of the conventional cell.", "In plain PBEsol, the valence top's projection on the atoms' orbitals is 85% S p. Half an electron was taken from S 3p.", "The radius was scanned on a coarser k-mesh, where plain PBEsol gives a gap of 0.35 eV. With S 3p's potential cut off at 1.57, 1.83 and 2.14 Å, the gap is 1.47, 1.71 and 1.53 eV, so 1.85 Å was taken, at the peak of a curve through those.", "With the correction, Hg 5d holds 14% of the top on that mesh, short of the quarter from which a shell is corrected. Correcting it too would give 1.94 eV there, in place of 1.71. That threshold is only a convention, and a like crystal may fall on its other side.", "With the correction, the projection is 78% S p and 15% Hg d at the valence top, and 34% In s, 33% S s and 31% Hg s at the conduction bottom.", "Band gap in r²SCAN itself, by our DFT code in the ground state: 0.93 eV, indirect, from a point near k = (0.56, 0.56, 0) to Γ."]}, "run_times": {"this_calculation": ["VASP, PBEsol-1/2 ground state and band-edge search, with the coarser runs that choose the correction (14 atoms, 4×4×4 k-mesh): 7.0 min on 16 vCPUs (AMD EPYC)."]}}